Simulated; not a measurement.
{"formula": "ZnInGaO4", "space_group": "R3m", "property": "point defect", "of": {"defect": "H on O's site", "site": ["O", "3a", 0, 0, 0.3553]}, "method": {"name": "DD-RSH-CAM supercell at one k-point, with the atoms relaxed from where r²SCAN left them after a search in PBEsol, and corrected for its size, with r²SCAN's changes of energy in a larger supercell of 175 atoms", "program": "VASP 6.6.1, with our DFT code for the band gap and the permittivities, and pydefect 0.10.1 for the correction", "known_error": "This sort of defect wasn't checked systematically, but donors' levels deeper than 0.1 eV were 0.4 eV from measured ones on average, and anion vacancies' 0.2 eV; those tests had no larger supercell and no relaxation in the hybrid. This method failed a later check on impurities of many sorts, though it would have passed without the cases in Ge. It missed 6 of 24 measured levels, and we allowed at most a fifth. With each missed one put at a band edge, it was off by 19% of the gap on average, and a guess of mid-gap by 28%. That leaves out 82 more, which it hadn't settled or hadn't been run for. Of the 17 in hosts other than Ge it missed 3, and was off by 14%, against that guess's 25%."}, "notes": ["A DX centre isn't ruled out, since the search has missed that deep state of charge −1 in other such donors. Only the nearest neighbours are listed, so longer bonds may be left out. An element's sites are numbered in the order in which the structure lists them.", "The remaining notes are on the crystal's structure and ground state.", "The gap of an oxide of Zn, Cd, In or tetravalent Sn in r²SCAN is often half the real one."], "caution": "Some of these results are doubtful; see the notes after them.", "values": {"host_band_gap_eV": 4.47, "stable_charges": [1, 0], "further_charges_may_be_stable": true, "transition_levels": [{"charges": "+1/0", "above_valence_band_eV": 4.44, "below_conduction_band_eV": 0.03, "kind": "shallow donor"}]}, "structure": {"cell": {"a": 3.311, "c": 25.764}, "sites": [["Zn", "3a", 0, 0, 0], ["In", "3a", 0, 0, 0.2157], ["Ga", "3a", 0, 0, 0.4316], ["O", "3a", 0, 0, 0.0977], ["O", "3a", 0, 0, 0.3553], ["O", "3a", 0, 0, 0.5074], ["O", "3a", 0, 0, 0.9235]], "relaxed_in": "r²SCAN", "starting_structure": "a calculated one from the Materials Project"}, "ground_state": {"method": "r²SCAN", "program": "our DFT code", "energy_above_hull_meV_per_atom": 22, "magnetic_order": "none"}, "notes_on_the_results": {"notes": ["Charges from +1 to −1 were calculated, in a supercell of 63 atoms whose images lie 9.9 Å apart. There, at one mean-value k-point, away from Γ, VASP relaxed 24 defect structures with PBEsol, and then, with r²SCAN, the best at each charge that the defect held. A relaxation stops, often at its first step in the second functional, once it is predicted to gain under 4 meV more in the first or 8 meV in the second, and that gain is counted. One that runs out of steps may have up to 50 meV left. The size correction (after Kumagai and Oba) uses a static permittivity of 9.4 to 13.0 by axis. Each of three sites of O had its own search through the charges. The numbers here are for the site O2, on which the defect costs least in r²SCAN, to within 0.05 eV, at a charge of +1. Of the four sites that O has, only three were calculated.", "VASP then relaxed the perfect cell and two of the defect's structures in DD-RSH-CAM, on the same lattice. The perfect cell's atoms moved by up to 0.02 Å, which gained 0.05 eV, and the defect's structures were given the same moves beforehand. The valence-band top is the perfect cell's highest level, moved by r²SCAN's step from its k-point to the true top. The gap of 4.47 eV is DD-RSH-CAM's by our DFT code on r²SCAN's structure, plus the 0.05 eV by which relaxing widened it at the cell's k-point. DD-RSH-CAM's share of exact exchange falls from 100% at short range to 24% at long range, which is the inverse of the crystal's electronic permittivity, and is half way between at 0.3 Å.", "With r²SCAN, VASP also relaxed the states that are stable or nearly so in a larger supercell, of 175 atoms whose images lie 12.8 Å apart, and corrected them likewise. That changed their energies by 0.00 eV at +1. DD-RSH-CAM wasn't run in that cell, and its energies at those charges are given the same changes.", "As the Fermi level rises through the gap, the defect's charge goes from +1 to 0. (+1/0) is shallow: no deeper state of its electron was found, and a hydrogen-like model with a calculated band mass of 0.23 free-electron masses binds it by roughly 0.029 eV. No negative state was found to be stable in the gap.", "Counting from the valence-band top, the study from r²SCAN's energies, in HSE06's gap of 3.0 eV, has (+1/0) shallow, about 0.029 eV from the conduction-band bottom by a hydrogen-like model.", "At a charge of +1, it has 3 Zn at 1.95 Å, where O had 1 Ga at 1.96 Å and 3 Zn at 2.00 Å, and lies 0.4 Å off the site.", "In DD-RSH-CAM some of the charge is in a band at a charge of 0, so that state is left out.", "The defect's own relaxation in DD-RSH-CAM gained 0.05 eV at +1.", "The levels on the other sites are only for information, and are from r²SCAN's energies in the first supercell, counted from HSE06's valence-band top. On O4 it costs 0.40 eV more in mid-gap, and has (+1/0) shallow, about 0.029 eV from the conduction-band bottom by a hydrogen-like model. On O1 it costs 0.73 eV more in mid-gap, and has (+1/0) shallow, about 0.029 eV from the conduction-band bottom by a hydrogen-like model.", "These further numbers aren't settled. A state at a charge of 0 isn't counted, since some of the charge is in a band. If it is counted, then by DD-RSH-CAM's own states, at +1 and 0, (+1/0) lies 0.35 eV inside the conduction band. The energy of so spread an electron depends on the cell. At its one k-point, the perfect crystal's lowest empty level lies 0.99 eV above the conduction-band bottom, and the electron gains up to 0.48 eV by exchange with itself.", "A shallow level's depth isn't the hybrid's own, since the model takes its mass and permittivity from the study in r²SCAN. In our tests on nine oxides of Zn, Cd or main-group metals, DD-RSH-CAM's gap was always wider than the measured one, by 0.7 eV on average. So this gap may be too wide, and levels may lie nearer one edge or both than is given."]}, "run_times": {"this_property": ["Our DFT code, r²SCAN DFPT permittivity and Born charges with their ground state (7 atoms, 256 k-points, 256-point k-mesh for the density and further k-points of its own for the field's response): 12 s on 16 vCPUs (AMD EPYC).", "Our DFT code, RPA@r²SCAN dielectric matrix at one q-point with its ground state (7 atoms, 16 k-points, 732 empty bands, 150 eV screening cutoff): 9 s on 4 vCPUs (AMD EPYC).", "Our DFT code, DD-RSH-CAM single point (7 atoms, 121 k-points): 15 s on 16 vCPUs (AMD EPYC).", "Our DFT code, DD-RSH-CAM's screened stand-in single point with band energies (7 atoms, 121 k-points, bands at 3 k-points): 36 s on 16 vCPUs (AMD EPYC).", "Our DFT code, r²SCAN single point (7 atoms, 121 k-points): 4 s on 4 vCPUs (AMD EPYC).", "Our DFT code, HSE06 single point with band energies (7 atoms, 121 k-points, bands at 3 k-points): 31 s on 16 vCPUs (AMD EPYC).", "Our DFT code, r²SCAN single point with band energies (7 atoms, 432 k-points, bands at 4 k-points): 5 s on 4 vCPUs (AMD EPYC).", "Our DFT code, r²SCAN DFPT Γ-point phonons, permittivity and Born charges with their ground state (7 atoms, 256 k-points, 256-point k-mesh for the density and further k-points of its own for the field's response): 15 s on 16 vCPUs (AMD EPYC).", "pydefect, finite-size charge corrections, 23 runs: 2 to 3 s each on 4 vCPUs, summing to 63 s.", "Its runs, timed or not, include those on the perfect crystal, and the semilocal search for the defect's structures."]}}